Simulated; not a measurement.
{"title": "CH₃* → CH₃(g), at a surface P atom on otherwise H-covered GaP(001)-2×2", "sort": "desorption of a radical", "process": "epitaxy on GaP from the vapour, or its doping, pretreatment or contamination", "equation": "CH₃* → CH₃(g)", "surface": "H-covered GaP(001)-2×2: rows of P dimers. One atom of each dimer bears H, except at the reacting site. The site is opposite ends of two neighbouring dimers (P and P), of which the first bears CH₃ and the second H. The step takes place at the first of those two atoms. In the equation, * marks a group on the surface.", "series": [{"series": "desorption of a radical, as the crystal changes (reaction: CH₃* → CH₃(g); face: (001)-2×2; cover of the other sites: H; other atom's group: H; at a surface P atom)", "what_changes": "the crystal", "here": "GaP"}, {"series": "desorption of a radical, as the reaction changes (crystal: GaP; face: (001)-2×2; cover of the other sites: H; other atom's group: H; at a surface P atom)", "what_changes": "the reaction", "here": "CH₃* → CH₃(g)"}], "method": {"slab": "The slab has 7 atomic layers, and was built at the bulk's r²SCAN+rVV10 lattice constants. Its lowest two layers are held, as is the underside's ending of H on three dangling bonds in four. The top's reconstruction and cover were chosen, and weren't tested against others. For this record DFT relaxed all but the 28 held atoms of the slab's 75 (Ga₂₄P₃₂CH₁₈), in a periodic cell of 10.87 by 10.87 Å at 90° (1.18 nm²) that is 25 Å high.", "dft": "Plane-wave PAW DFT in our DFT code, with a cutoff of 510 eV (around which the plane waves fade out), a 2×2 mesh of k-points shifted from Γ by 0.5 and 0.5 of a step, Gaussian smearing of 0.02 eV and a dipole correction. Each gas is one molecule in a box, at the same cutoff. Structures were converged on r²SCAN+rVV10's own forces, to 0.03 eV/Å unless a doubt says otherwise, by our optimiser, in which a learned potential only chooses the next point. Each energy is then a single point with a search for lower electronic states, magnetic ones included. The values in HSE06-D3(BJ), rev-vdW-DF2, RPBE and ωB97M-V are such single points on r²SCAN+rVV10's structures, and not those methods' own minima or saddles. RPBE has no dispersion term, so can put a state that dispersion binds, as it does a large adsorbed molecule, far too high.", "search": "Where a state's sites or forms were searched, that was done with the potential PET-MAD (PET-MAD-S 1.6, learned from r²SCAN without spin), with D3(BJ) added. DFT relaxed the lowest few, and its lowest is given, passing over any that were seen to have split or swapped atoms. A lower form may exist."}, "known_errors": ["Too few measurements were found to check this sort of step. Against the measured barrier to methyl's desorption from GaAs(001), whose face and coverage needn't be ours, r²SCAN+rVV10 was 0.37 eV too low (19% of its size). On the same structures the error was 0.26 eV (13%) in HSE06-D3(BJ), 0.36 eV (18%) in rev-vdW-DF2, 0.74 eV (38%) in RPBE.", "On our structures, mostly of non-metals, VASP's single points repeated 133 of r²SCAN+rVV10's barriers to 0.008 eV on average (1% of their mean size), and 159 reaction energies to 0.012 eV (1%). A finer k-mesh moved such values by under 0.01 eV on average (under 1%), and by 0.17 eV at most.", "Energies are electronic ones, extrapolated to no smearing, with no zero-point, thermal or entropy terms and no spin–orbit coupling. They hold for this slab and coverage, and the slab's size wasn't varied for this case."], "values": [{"quantity": "desorption energy", "definition": "The energy that it takes to break the P–C bond and carry the radical to the gas, with the surface relaxed before and after. No path between the two was calculated.", "eV": {"r²SCAN+rVV10": 3.11, "HSE06-D3(BJ)": 3.38, "rev-vdW-DF2": 3.21, "RPBE": 2.83}, "agreement": "The slab's 3 methods with dispersion agree on the sign, and span 0.27 eV, or 9% of r²SCAN+rVV10's value. RPBE, without dispersion, has the same sign as r²SCAN+rVV10."}], "states": {"about": "All of these are r²SCAN+rVV10's, unless a key names another method. An atom's number is its place in the cell, and a bonded neighbour is any atom within about 1.3 times the sum of the covalent radii, which at a saddle can be a mere contact. Bader's charges are left out where their basins were doubtful, and on a slab with covalent bonds between like atoms, where their signs can mislead. Löwdin's are on another scale, and are too positive by the electrons that their orbitals miss, as their mean shows. Atoms' moments are Hirshfeld's. A slab's gap and edges are those of the whole thin slab at its k-points, surface states and underside included, so they aren't the material's own. Those points omit Γ, so they can overstate even the slab's gap, and serve only to compare states. Where a molecule has no bound empty level, its LUMO is a state of its box. The dipole is the whole cell's, and is positive where its positive end is on top.", "each": [{"state": "the surface before", "formula": "Ga₂₄P₃₂CH₁₈", "forms_relaxed_by_dft": 2, "bonded_neighbours_Å": {"P4": "C72 1.84, P5 2.24, Ga14 2.41, Ga12 2.41", "C72": "H75 1.09, H74 1.09, H73 1.09, P4 1.84"}, "loewdin_charges_e": {"P4": 0.39, "C72": -0.62, "mean of all atoms": 0.03}, "gap_eV": {"r²SCAN+rVV10": 1.89, "HSE06-D3(BJ)": 2.46}, "band_edges_from_the_vacuum_eV": {"r²SCAN+rVV10": {"highest_filled": -4.87, "lowest_empty": -2.98}, "HSE06-D3(BJ)": {"highest_filled": -5.18, "lowest_empty": -2.72}}, "dipole_e_Å": -0.13, "positions_Å": "P4 6.22 4.73 14.88; P5 4.65 6.31 15.15; Ga12 5.28 2.84 13.73; Ga14 8.11 5.69 13.72; C72 6.70 4.28 16.59; H73 7.47 3.50 16.55; H74 7.10 5.14 17.12; H75 5.83 3.89 17.13"}, {"state": "the surface after", "formula": "Ga₂₄P₃₂H₁₅", "forms_relaxed_by_dft": 2, "bonded_neighbours_Å": {"P4": "P5 2.16, Ga14 2.40, Ga12 2.40"}, "loewdin_charges_e": {"P4": 0.06, "mean of all atoms": 0.03}, "moments_muB": {"cell": 1.0, "P4": 0.48, "P5": 0.17}, "gap_eV": {"r²SCAN+rVV10": 0.58, "HSE06-D3(BJ)": 1.06}, "band_edges_from_the_vacuum_eV": {"r²SCAN+rVV10": {"highest_filled": -5.17, "lowest_empty": -4.59}, "HSE06-D3(BJ)": {"highest_filled": -5.45, "lowest_empty": -4.39}}, "dipole_e_Å": -0.33, "positions_Å": "P4 6.22 4.74 14.85; P5 4.70 6.26 15.05; Ga12 5.27 2.83 13.75; Ga14 8.12 5.69 13.75"}, {"state": "CH₃ in the gas", "formula": "CH₃", "bonded_neighbours_Å": {"C1": "H4 1.08, H3 1.08, H2 1.08"}, "loewdin_charges_e": {"C1": -0.48, "mean of all atoms": 0.04}, "moments_muB": {"molecule": 1.0, "C1": 0.82}, "homo_lumo_gap_eV": {"r²SCAN+rVV10": 3.84, "HSE06-D3(BJ)": 4.4}}]}, "run_times": ["relaxations with the learned potential PET-MAD and D3(BJ), 2 runs (71 to 75 atoms): 20 to 21 s each on 8 vCPUs (Intel Xeon).", "r²SCAN+rVV10 relaxation in our DFT code, with the learned potential PET-MAD choosing the steps, 4 runs (71 to 75 atoms): 87 to 473 s each on 16 vCPUs (AMD EPYC, AMD EPYC 9755, Intel Xeon).", "r²SCAN+rVV10 single point in our DFT code, with a search for lower electronic states, 4 runs (71 to 75 atoms): 104 to 192 s each on 16 vCPUs (AMD EPYC, AMD EPYC 9755, Intel Xeon).", "rev-vdW-DF2 single point in our DFT code, with a search for lower electronic states, 2 runs (71 to 75 atoms): 90 to 112 s each on 16 vCPUs (AMD EPYC 9755, Intel Xeon).", "RPBE single point in our DFT code, with a search for lower electronic states, 2 runs (71 to 75 atoms): 47 to 203 s each on 16 vCPUs (AMD EPYC, Intel Xeon).", "HSE06-D3(BJ) single point in our DFT code, with a search for lower electronic states, 2 runs (71 to 75 atoms): 341 to 1,278 s each on 16 vCPUs (AMD EPYC, Intel Xeon).", "ωB97M-V single point in our DFT code, with a search for lower electronic states (75 atoms): 1,910 s on 16 vCPUs (Intel Xeon).", "r²SCAN+rVV10 relaxation of a molecule in our DFT code, with the learned potential PET-MAD choosing the steps (4 atoms): 38 s on 8 vCPUs (AMD EPYC).", "r²SCAN+rVV10 single point of a molecule in our DFT code, with a search for lower electronic states (4 atoms): 19 s on 8 vCPUs (AMD EPYC).", "rev-vdW-DF2 single point of a molecule in our DFT code, with a search for lower electronic states (4 atoms): 12 s on 8 vCPUs (AMD EPYC).", "RPBE single point of a molecule in our DFT code, with a search for lower electronic states (4 atoms): 8 s on 8 vCPUs (AMD EPYC).", "HSE06-D3(BJ) single point of a molecule in our DFT code, with a search for lower electronic states (4 atoms): 12 s on 8 vCPUs (AMD EPYC).", "ωB97M-V single point of a molecule in our DFT code, with a search for lower electronic states (4 atoms): 27 s on 8 vCPUs (AMD EPYC)."]}